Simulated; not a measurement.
{"formula": "LaMnNiP2", "space_group": "I-4m2", "property": "Bader charges", "method": {"name": "r²SCAN, with Bader's analysis of the density", "program": "our DFT code", "known_error": "In our tests on over 100 crystals, our DFT code's and VASP's mean charges of an element differed by 0.01 e in the median, and by about 0.3 e at most, in perchlorates, where our DFT code's match a calculation with all the electrons."}, "notes": ["A Bader charge is not an oxidation state: in a salt it's usually smaller, and in an alloy it also counts how the atoms share the space.", "Our own script averages the atoms' charges, and gives any maximum of the density on a bond between two like atoms of a non-metal or metalloid to those atoms.", "Electrons between the atoms, as in an electride, count as an atom's unless the density has a maximum there.", "The remaining notes are on the crystal's structure and ground state.", "r²SCAN can give a metal moments that are too large, or that the real one lacks, and can choose the wrong order."], "structure": {"cell": {"a": 3.882, "c": 11.417}, "sites": [["La", "2a", 0, 0, 0], ["Mn", "2c", 0, 0.5, 0.25], ["Ni", "2d", 0, 0.5, 0.75], ["P", "4e", 0, 0, 0.362]], "relaxed_in": "r²SCAN", "starting_structure": "a calculated one from the Alexandria database"}, "values": {"mean_charges_e": {"La": 1.58, "Mn": 0.8, "Ni": 0.0, "P": -1.19}, "mean_basin_volumes_Å3": {"La": 21.3, "Mn": 11.1, "Ni": 12.6, "P": 20.5}}, "ground_state": {"method": "r²SCAN", "program": "our DFT code", "energy_above_hull_meV_per_atom": 72, "magnetic_order": "ferromagnetic"}, "run_times": {"this_property": ["Our DFT code, r²SCAN single point with Bader charges (5 atoms, 1,200 k-points, spin-polarised): 81 s on 4 vCPUs (AMD EPYC)."]}}